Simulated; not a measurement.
{"formula": "Li3PO4", "space_group": "Pmn2_1", "property": "dielectric response", "method": {"name": "r²SCAN perturbation theory, at 0 K", "program": "dft", "known_error": "In our tests against measurements, in r²SCAN, electronic permittivities of main-group and closed-shell compounds were typically 4% too high (65 crystals), and static ones under 20 were 4% off (85, mostly measured at room temperature)."}, "notes": ["The indices and the reflectance, at normal incidence, hold well below the gap and above the vibrations, and the polarisability is by Clausius and Mossotti's relation. A single permittivity is a mean over directions, and the single index and the reflectance follow from the mean electronic permittivity. The principal indices are listed lowest first, and the birefringence is their spread.", "Tensors have x along a and y in the plane of a and b, and a Born tensor is that of the atom at its site's listed position, with a row for each direction of the field. An element's sites are numbered in the structure's order.", "The listed frequencies are harmonic, at Γ and transverse, with each degenerate set given once. Stability away from Γ wasn't calculated.", "The static permittivity is for a cell that keeps its shape, so it leaves out any part from a piezoelectric strain.", "The remaining notes are on the crystal's structure and ground state.", "The gap in r²SCAN is typically 20 to 30% too narrow, by our tests."], "structure": {"cell": {"a": 6.086, "b": 5.213, "c": 4.83}, "sites": [["Li", "2a", 0, 0.1581, 0], ["Li", "4b", 0.2473, 0.3272, 0.5009], ["P", "2a", 0, 0.8254, 0.509], ["O", "2a", 0, 0.1065, 0.4072], ["O", "2a", 0, 0.8198, 0.8285], ["O", "4b", 0.2082, 0.6865, 0.4026]], "relaxed_in": "r²SCAN", "starting_structure": "a measured one from the Crystallography Open Database"}, "values": {"static_permittivity": 5.34, "electronic_permittivity": 2.44, "ionic_permittivity": 2.89, "refractive_index": 1.56, "principal_refractive_indices": [1.557, 1.562, 1.57], "birefringence": 0.013, "reflectance_below_the_gap": 0.048, "electronic_polarisability_Å3_per_formula_unit": 5.94, "static_permittivity_tensor": [[5.24, 0, 0], [0, 5.04, 0], [0, 0, 5.73]], "electronic_permittivity_tensor": [[2.44, 0, 0], [0, 2.42, 0], [0, 0, 2.46]], "born_charges_e": [{"site": "Li1", "mean": 1.05, "tensor": [[1.15, 0, 0], [0, 0.92, -0.01], [0, 0.09, 1.07]]}, {"site": "Li2", "mean": 1.03, "tensor": [[0.96, -0.07, 0.05], [0.04, 1.09, -0.01], [-0.07, 0.04, 1.04]]}, {"site": "P", "mean": 3.16, "tensor": [[3.24, 0, 0], [0, 3.02, 0.01], [0, -0.01, 3.22]]}, {"site": "O1", "mean": -1.56, "tensor": [[-1.27, 0, 0], [0, -2.03, 0.27], [0, 0.27, -1.37]]}, {"site": "O2", "mean": -1.55, "tensor": [[-1.26, 0, 0], [0, -1.16, 0], [0, 0.01, -2.24]]}, {"site": "O3", "mean": -1.58, "tensor": [[-1.88, 0.39, 0.28], [0.33, -1.46, -0.14], [0.28, -0.13, -1.38]]}], "infrared_active_frequencies_cm-1": [187, 203, 232, 246, 251, 312, 343, 371, 387, 394, 404, 409, 415, 427, 451, 452, 455, 456, 487, 494, 495, 529, 545, 585, 586, 592, 620, 620, 933, 941, 1006, 1015, 1017, 1039, 1045], "permittivity_that_each_adds": [0.0, 0.0, 0.0, 0.01, 0.0, 0.0, 0.02, 0.07, 0.0, 0.53, 0.35, 0.29, 0.16, 0.0, 0.3, 0.07, 0.03, 0.05, 0.04, 0.03, 0.28, 0.02, 0.01, 0.05, 0.06, 0.1, 0.0, 0.0, 0.0, 0.0, 0.15, 0.14, 0.01, 0.08, 0.05], "other_optical_frequencies_cm-1": [164, 193, 274, 353, 391, 414, 468, 509, 634, 1055], "highest_polar_longitudinal_frequency_cm-1": 1138}, "measured": ["Measured: highest zone-centre phonon 1093 cm⁻¹ (powder, infrared absorption).", "Measured: refractive index 1.566 (at 589 nm, greatest principal value, optical mineralogy).", "Measured: refractive index 1.567 (at 589 nm, greatest principal value, optical mineralogy).", "Measured: refractive index 1.55 (at 589 nm, least principal value, optical mineralogy)."], "ground_state": {"method": "r²SCAN", "program": "dft", "energy_above_hull_meV_per_atom": 0, "magnetic_order": "none"}, "notes_on_the_results": {"notes": ["Of the 2.89 that the ions add to the mean permittivity, 0.53 comes from the vibration at 394 cm⁻¹ (kinetic energy 74% Li and 23% O), 0.35 from that at 404 cm⁻¹ (89% Li and 11% O) and 0.30 from that at 451 cm⁻¹ (63% Li and 31% O). The polar vibrations' mean frequency, weighted by what each adds and taken over inverse squares, is 461 cm⁻¹.", "The lowest optical vibration's kinetic energy is 69% O and 22% P, and the highest one's 54% O and 45% P."]}, "run_times": {"this_property": ["r²SCAN DFPT Γ-point phonons, permittivity and Born charges with their ground state (16 atoms, 72 k-points, further k-points of its own for the field's response): 23 s on 16 vCPUs (AMD EPYC)."]}}